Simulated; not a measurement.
{"formula": "Hg2Sb2O7", "space_group": "Fd-3m", "property": "band gap", "method": {"name": "HSE06, without phonons or spin–orbit coupling, but for the values that name the coupling", "program": "dft", "known_error": "In our tests on 31 oxides and halides of Zn, Cd, Ga, In, Ge, Sn or Sb, HSE06's gap was nearly always narrower than the measured one, by 0.55 eV on average."}, "notes": ["The change that spin–orbit coupling makes to the gap is from HSE06 made self-consistent with it."], "structure": {"origin_choice": 2, "cell": {"a": 10.397}, "sites": [["Hg", "16c", 0, 0, 0], ["Sb", "16d", 0.5, 0.5, 0.5], ["O", "8a", 0.125, 0.125, 0.125], ["O", "48f", 0.4301, 0.125, 0.125]], "relaxed_in": "r²SCAN", "starting_structure": "a calculated one from the Materials Project"}, "values": {"band_gap_eV": 1.48, "gap_type": "indirect", "valence_top_at": "L", "conduction_bottom_at": "Γ", "least_direct_gap_eV": 1.74, "least_direct_gap_at": "Γ", "band_gap_with_spin_orbit_eV": 1.34, "least_direct_gap_with_spin_orbit_eV": 1.52}, "ground_state": {"method": "r²SCAN", "program": "dft", "energy_above_hull_meV_per_atom": 0, "band_gap_eV": 0.53, "band_gap_with_spin_orbit_eV": 0.38, "magnetic_order": "none"}, "run_times": {"this_property": ["HSE06 single point (22 atoms, 4×4×4 k-mesh): 28 s on 16 vCPUs (AMD EPYC).", "HSE06 single point with band energies (22 atoms, 16 k-points, bands at 1 k-point): 24 s on 16 vCPUs (AMD EPYC).", "HSE06+SOC single point with band energies (22 atoms, 16 k-points, bands at 1 k-point): 1.7 min on 32 vCPUs (AMD EPYC).", "Together these used 69 vCPU-minutes."]}}